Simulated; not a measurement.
{"formula": "KCoVCl6", "space_group": "C2", "property": "relaxed structure and formation energy", "method": {"name": "r²SCAN+U+rVV10 (U = 2.3 eV on Co and 1 eV on V)", "program": "dft", "known_error": "On oxides and halides with a U in our tests, it missed measured formation enthalpies by 0.03 eV per atom and volumes by 2% on average. Its competing phases and elements may have used any of our builds. Put on one zero, their energies agreed within 0.13 meV per atom in nine of ten, but about one magnetic run in fifty ended in another state."}, "notes": ["A learned potential took the relaxation's first steps, and DFT finished it. No distortion of lower symmetry was looked for, except any that an order of spins or orbitals brings, so the crystal may be unstable against one.", "The hull is built from a list of measured and predicted phases of these elements, in the same method. Most of those were relaxed by a learned potential and then loosely by DFT, which in a few left the potential's cell as it was.", "The energies of the metals with a U, and of O₂, F₂ and Cl₂, each have a shift that is fitted to measured formation enthalpies.", "A label such as Cl1 counts that element's sites, in the structure's order.", "The formation energy is relative to bcc K, Co's fitted energy, V's fitted energy and Cl₂'s fitted energy.", "Our list of phases has no other structure of this formula, so none was compared.", "In our tests on five chlorides and bromides, the gap in r²SCAN with a U was up to 1.5 eV too narrow.", "r²SCAN+U+rVV10 can choose the wrong magnetic order, or give one to a crystal that really has none.", "With a U, an order of the d orbitals can distort a crystal far more than it really does."], "caution": "Some of these results are doubtful; see the notes after them.", "structure": {"cell": {"a": 6.27, "b": 10.855, "c": 6.785, "beta": 90.62}, "sites": [["K", "2a", 0, 0, 0], ["Co", "2b", 0, 0.6673, 0.5], ["V", "2b", 0, 0.3324, 0.5], ["Cl", "4c", 0.1222, 0.4975, 0.7073], ["Cl", "4c", 0.1803, 0.1879, 0.7044], ["Cl", "4c", 0.1878, 0.8183, 0.7019]], "relaxed_in": "r²SCAN+U+rVV10 (U = 2.3 eV on Co and 1 eV on V)", "before_relaxation": {"source": "a calculated one from the Alexandria database", "space_group": "P312", "cell": {"a": 6.32, "c": 7.02}, "sites": [["K", "1a", 0, 0, 0], ["Co", "1d", "1/3", "2/3", 0.5], ["V", "1f", "2/3", "1/3", 0.5], ["Cl", "6l", 0.3766, 0.0061, 0.6957]]}}, "values": {"formation_energy_eV_per_atom": -1.519, "energy_above_hull_meV_per_atom": 15, "band_gap_eV": 1.46, "gap_is_direct": true, "least_direct_gap_eV": 1.46, "density_g_per_cm3": 2.6, "volume_Å3_per_atom": 25.66, "magnetic_order": "ferrimagnetic", "kind_of_order_is_decided_in_this_method": false, "net_moment_μB_per_formula_unit": 1.0, "dimensions_of_bonding": 3, "is_polar": true, "nearest_neighbours_Å": {"V–Cl": 2.37, "Co–Cl": 2.43, "K–Cl": 3.07}, "neighbours": {"K": "6 Cl (4 at 3.07 and 2 at 3.08 Å) [KCl₆ octahedron, angles 81 to 100°]", "Co": "6 Cl (2 at 2.43, 2 at 2.44 and 2 at 2.46 Å) [CoCl₆ octahedron, angles 82 to 98°]", "V": "6 Cl (2 at 2.37, 2 at 2.40 and 2 at 2.41 Å) [VCl₆ octahedron, angles 83 to 97°]", "Cl1": "1 V at 2.40 Å, 1 Co at 2.44 Å (V–Cl–Co 97°) and 1 K at 3.07 Å", "Cl2": "1 V at 2.37 Å, 1 Co at 2.46 Å (V–Cl–Co 97°) and 1 K at 3.08 Å", "Cl3": "1 V at 2.41 Å, 1 Co at 2.43 Å (V–Cl–Co 97°) and 1 K at 3.07 Å"}, "shortest_distances_of_other_pairs_Å": {"Co–V": 3.61}, "lowest_mixture_of_other_formulas": [{"formula": "K3VCl6", "space_group": "P2_1/c", "share_of_atoms": 0.37, "formation_energy_eV_per_atom": -1.991, "structure_is_by_analogy": true}, {"formula": "CoCl2", "space_group": "R-3m", "share_of_atoms": 0.333, "formation_energy_eV_per_atom": -1.06, "structure_is_from": "the Materials Project"}, {"formula": "VCl3", "space_group": "P-1", "share_of_atoms": 0.296, "formation_energy_eV_per_atom": -1.498, "structure_is_from": "the Materials Project"}], "energy_above_that_mixture_meV_per_atom": 15}, "notes_on_the_results": {"notes": ["The crystal's relaxation began in space group P312 with 9 atoms in the primitive cell, and didn't keep that symmetry.", "Through its 6 Cl, Co shares edges with 3 V. Through its 6 Cl, V shares edges with 3 Co. That count leaves out K.", "The magnetic order is undecided, since the lowest states are too close to rank with confidence.", "The gap depends on the order: in r²SCAN+U+rVV10 and on the same k-points, another state, with opposed spins and no net moment, has a gap that is 0.06 eV wider.", "Occupations of the d shells' natural orbitals, out of 1 for each spin, with U = 2.3 eV on Co and 1 eV on V: Co, majority 1.00 × 5 and minority 0.99 × 2, 0.14, 0.13, 0.04; V, majority 0.99 × 2, 0.30, 0.27, 0.13 and minority 0.23, 0.22, 0.09, 0.07, 0.06.", "The electrons with a U may settle in several states, and this is the lowest that a search found in this cell. The orbitals with a U have less symmetry than the starting structure, and the atoms were free to follow.", "The band gap is direct, at the zone-boundary point k = (0, 1, 0). Both edges of the gap belong to the minority spin. Here k is in the reciprocal axes of the conventional cell."]}, "run_times": {"relaxation_and_ground_state": ["The learned potential PET-OMat, first guess at the structure, which DFT may not use (9 atoms): 8 s on 4 vCPUs (AMD EPYC).", "r²SCAN+U+rVV10 single point, 3 runs (9 atoms, 4×4×4 k-mesh, spin-polarised): 76 s to 1.8 min each on 4 vCPUs (Intel Xeon), summing to 4.5 min.", "r²SCAN+U+rVV10 search for the lowest filling of the orbitals, 3 runs (9 atoms, 12 k-points, spin-polarised, light settings): 29 s to 5.8 min each on 4 vCPUs (Intel Xeon), summing to 10 min.", "r²SCAN+U+rVV10 single point, 16 runs (9 atoms): from 11 s (45 k-points, light settings) to 56 s (4×4×4 k-mesh, spin-polarised) on 4 vCPUs, summing to 7.7 min.", "r²SCAN+U+rVV10 single point, 10 runs (18 atoms, spin-polarised, light settings): from 7 s to 19 s (both of those: 24 k-points) on 16 vCPUs, summing to 2.0 min.", "r²SCAN+U+rVV10 relaxation, 7 runs (spin-polarised): from 18 s (9 atoms, 45 k-points, 5 steps) to 46 s (9 atoms, 192 k-points, 4 steps) on 16 vCPUs, summing to 3.1 min.", "r²SCAN+U+rVV10 single point with band energies, 2 runs (9 atoms, 192 k-points, spin-polarised): 18 s (bands at 5 k-points) and 22 s (bands at 101 k-points) on 16 vCPUs (Intel Xeon).", "Together these used 3.1 vCPU-hours."]}}